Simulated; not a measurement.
{"formula": "Li9NS3", "space_group": "Pm-3m", "property": "electric field gradients and quadrupole couplings", "method": {"name": "r²SCAN", "program": "dft", "known_error": "In our tests on 74 crystals, 83 quadrupole couplings of various elements lay typically 10% from the measured ones, and within 25% four times in five, though small ones can be far off."}, "notes": ["The gradients are for atoms at rest. Vzz is the tensor's principal value of largest size. A coupling is the size of eQVzz/h, for the isotope's tabulated quadrupole moment Q (Stone, IAEA, INDC(NDS)-0833, 2021). A site's number counts its element's sites in the structure's order.", "The remaining notes are on the crystal's structure and ground state.", "The gap in r²SCAN is typically 20 to 30% too narrow, by our tests."], "values": {"sites": {"Li1": {"Vzz_1e21_V_per_m2": 0.0}, "Li2": {"Vzz_1e21_V_per_m2": -0.29, "asymmetry": 0.0, "Vzz_axis": "along ⟨111⟩ (towards a neighbouring N)", "isotope": "7Li", "quadrupole_coupling_size_MHz": 0.277, "highest_NQR_line_MHz": 0.138}, "N": {"Vzz_1e21_V_per_m2": 0.0}, "S": {"Vzz_1e21_V_per_m2": 1.79, "asymmetry": 0.0, "isotope": "33S", "quadrupole_coupling_size_MHz": 3.01, "highest_NQR_line_MHz": 1.51}}}, "structure": {"cell": {"a": 5.484}, "sites": [["Li", "1a", 0, 0, 0], ["Li", "8g", 0.2835, 0.2835, 0.2835], ["N", "1b", 0.5, 0.5, 0.5], ["S", "3d", 0.5, 0, 0]], "relaxed_in": "r²SCAN", "starting_structure": "a calculated one from the Materials Project"}, "ground_state": {"method": "r²SCAN", "program": "dft", "energy_above_hull_meV_per_atom": 6, "magnetic_order": "none"}, "run_times": {"this_property": ["r²SCAN single point with electric field gradients (13 atoms, 256 k-points): 4 s on 4 vCPUs (AMD EPYC)."]}}